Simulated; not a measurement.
{"formula": "NiO", "space_group": "Fm-3m", "property": "shifts of the vibrations at Γ with pressure", "method": {"name": "harmonic modes at Γ, from force constants by displacements in r²SCAN+U, in cells with 2% less and more volume, with the shape and atoms relaxed, in the same magnetic order", "program": "The DFT code, with our own scripts for the modes and their slopes", "known_error": "We haven't tested a magnet's slopes against measurement, but in 14 insulators without moments, half of 62 measured slopes, all under 10 cm⁻¹ per GPa, were met within 0.4."}, "notes": ["A Grüneisen parameter is −d ln ν/d ln V, and a slope is that times the frequency over the bulk modulus, both at zero pressure and 0 K.", "Polar modes are taken at their transverse frequencies.", "The magnetic order lowers the symmetry, and so splits some lines. Their means are given.", "In our tests, two codes' Grüneisen parameters differed by up to 0.15 for lines above 170 cm⁻¹, and mostly by up to 0.4 for those from 90 to 150, and none under 90 was compared.", "The remaining notes are on the crystal's structure and ground state.", "In our tests on oxides of divalent Mn or Ni, the gap in r²SCAN with a U was mostly too narrow, by up to 1.8 eV.", "r²SCAN+U can choose the wrong magnetic order, or give one to a crystal that really has none."], "caution": "The crystal's structure or ground state is in some doubt; see the notes after the results.", "structure": {"cell": {"a": 4.183}, "sites": [["Ni", "4a", 0, 0, 0], ["O", "4b", 0.5, 0.5, 0.5]], "relaxed_in": "r²SCAN+U (U = 2.4 eV on Ni)", "starting_structure": "a measured one from the Crystallography Open Database"}, "values": {"highest_mode_slope_cm-1_per_GPa": 4.5, "highest_mode_gruneisen_parameter": 2.48, "least_gruneisen_parameter_of_modes_from_50_cm-1": 2.48, "modes": [{"frequency_cm-1": 390, "symmetry": "T1u", "allowed_in": "infrared", "gruneisen_parameter": 2.48, "slope_cm-1_per_GPa": 4.5, "kinetic_energy_and_motion": "O 79%, Ni 21%"}], "bulk_modulus_GPa": 213}, "measured": ["The measured highest infrared-active phonon that isn't an LO mode is 399 cm⁻¹, at room temperature, by infrared reflectivity, on a single crystal (Kant et al., 2010).", "A measured frequency includes anharmonicity, which a harmonic one leaves out, and a mode that the measurement doesn't see can lie higher.", "Measured: bulk modulus 205 GPa.", "Measured: bulk modulus 195 GPa (bunsenite, periclase group, adiabatic, from compression data, Birch-Murnaghan fit).", "Measured: bulk modulus 205 GPa (bunsenite, single crystal, 298 K, adiabatic)."], "ground_state": {"method": "r²SCAN+U", "program": "dft", "energy_above_hull_meV_per_atom": 0, "magnetic_order": "antiferromagnetic"}, "notes_on_the_results": {"notes": ["A separate calculation of its harmonic spectrum, by frozen waves, found no imaginary mode at its own wavevectors.", "The remaining notes are on the crystal's structure and ground state.", "The lowest calculated mixture of competing phases rests on the fitted energy of Ni, with which that metal's compounds are usually off by 0.1 eV for each of its atoms, and seldom by over 0.3. Alloys and other metal-rich compounds of Ni are left out in r²SCAN+U, and one of them might lower the mixture."]}, "run_times": {"this_property": ["r²SCAN+U relaxation in a fixed cell, 5 runs (4 atoms, 1,323 k-points, spin-polarised, 1 step): 8 to 13 s each on 4 vCPUs (AMD EPYC), summing to 53 s.", "r²SCAN+U finite-difference Γ-point phonons with their ground state, 3 runs (4 atoms, 256 k-points, spin-polarised): 45 to 49 s each on 4 vCPUs (AMD EPYC), summing to 2.3 min.", "Together these used 13 vCPU-minutes."]}}